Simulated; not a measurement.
{"formula": "Rh2NiSi", "space_group": "Fm-3m", "property": "altermagnetism and spin splitting", "method": {"name": "r²SCAN", "program": "dft", "known_error": "Its classing of a given order agreed with a second analysis for all 137 antiferromagnets in our tests, so it is as sure as the calculated order and structure."}, "notes": ["The remaining notes are on the crystal's structure and ground state.", "r²SCAN can give a metal moments that are too large, or that the real one lacks, and can choose the wrong order."], "caution": "The crystal's structure or ground state is in some doubt; see the notes after the results.", "values": {"is_altermagnet": false, "largest_spin_moment_within_a_sphere_μB": 0.94}, "structure": {"cell": {"a": 5.837}, "sites": [["Rh", "8c", 0.25, 0.25, 0.25], ["Ni", "4a", 0, 0, 0], ["Si", "4b", 0.5, 0.5, 0.5]], "relaxed_in": "r²SCAN", "starting_structure": "a calculated one from the Alexandria database"}, "ground_state": {"method": "r²SCAN", "program": "dft", "energy_above_hull_meV_per_atom": 56, "magnetic_order": "antiferromagnetic"}, "notes_on_the_results": {"notes": ["In the calculated order, spins are opposed in 1/4 of the Ni–Ni pairs at 4.13 Å and in half at 5.84 Å. The real crystal's pattern can be another.", "It isn't an altermagnet, since a translation takes one spin's atoms to the other's, which makes the two spins' bands the same at every k-point. None of the orders that were searched is one.", "The remaining notes are on the crystal's structure and ground state.", "In its magnetic order, a distortion strains the crystal by up to 1.0% and shifts atoms by up to 0.07 Å, which is averaged out in the structure that is given."]}}